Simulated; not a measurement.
{"formula": "Cu6FeGeS8", "space_group": "F-43m", "property": "plasma frequency and Fermi velocity", "method": {"name": "r²SCAN", "program": "The DFT code and BoltzTraP2 26.3.1", "known_error": "In our tests on 28 metals, its plasma frequencies missed the measured ones by 13% in the median and were mostly too high, most of all in the magnets Fe and FeSn, at 1.7 and 2.6 times the measured."}, "notes": ["BoltzTraP2 interpolated the bands from 73 irreducible k-points. The sums over the Fermi surface are at 300 K, without spin–orbit coupling. The plasma frequency is Drude's, unscreened. All electrons are taken to have one mean free path λ, which isn't calculated. Correlations that make electrons heavier are left out.", "These are the figures of the magnetic order that is given, and can change much with that order.", "The remaining notes are on the crystal's structure and ground state.", "Without a U, r²SCAN can turn an insulating sulfide or selenide with moments into a metal, as r²SCAN did GaV₄S₈ in our tests, though most such metals had no gap in HSE06 either.", "r²SCAN can give a metal moments that are too large, or that the real one lacks, and can choose the wrong order."], "values": {"plasma_frequency_eV": 2.3, "rms_fermi_velocity_1e5_m_per_s": 2.88, "resistivity_times_mean_free_path_1e-16_ohm_m2": 31.3, "spin_polarisation_of_current_percent": 96}, "structure": {"cell": {"a": 10.447}, "sites": [["Cu", "24f", 0.2455, 0, 0], ["Fe", "4c", 0.25, 0.25, 0.25], ["Ge", "4d", 0.75, 0.75, 0.75], ["S", "16e", 0.1268, 0.1268, 0.1268], ["S", "16e", 0.6254, 0.6254, 0.6254]], "relaxed_in": "r²SCAN", "starting_structure": "a calculated one from the Materials Project"}, "ground_state": {"method": "r²SCAN", "program": "dft", "energy_above_hull_meV_per_atom": 6, "magnetic_order": "ferromagnetic"}, "notes_on_the_results": {"notes": ["The mean plasma frequency is 2.27 eV for the majority spin and 0.33 eV for the minority spin, which add in squares. In these sums the two spins have 0.32 and 0.11 states per eV and atom, with root-mean-square velocities of 3.30 and 0.83 × 10⁵ m/s. With one relaxation time, the current's spin polarisation is 96%, in favour of the majority spin."]}, "run_times": {"this_property": ["r²SCAN single point with band energies, 5 runs (16 atoms, 9×9×9 k-mesh, spin-polarised): from 22 s (bands at 20 k-points) to 90 s (bands at 320 k-points) on 16 vCPUs (AMD EPYC), summing to 4.4 min.", "BoltzTraP2, band interpolation and Boltzmann transport, 3 runs (16 atoms, 14 bands): from 5 s (20 irreducible k-points) to 6 s (73 irreducible k-points) on 4 vCPUs (AMD EPYC), summing to 16 s.", "Together these used 72 vCPU-minutes."]}}